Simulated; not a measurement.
{"formula": "Ag3AsSe3", "space_group": "R3c", "property": "spontaneous polarisation and its reversal", "method": {"name": "r²SCAN, with a search for a non-polar structure from which the Berry phase could be followed, at 0 K", "program": "The DFT code, with our own scripts for that search", "known_error": "The error of these figures isn't known, since our tests against measurement counted no such run."}, "notes": ["Of six far references that were found, DFT was given only the two that a learned potential, PET-OMat, chose after relaxing each itself. No value here is the potential's.", "References were sought only in the crystal's primitive cell. An antipolar order that needs a larger cell wasn't tried, and could lie far lower, even below the crystal.", "The search can miss a real ferroelectric, as in our tests it did NaNO₂, which reverses by turning its groups.", "The remaining notes are on the crystal's structure and ground state.", "A real form can lie above another if it is made at high pressure or temperature. DFT can also misrank two forms, as r²SCAN puts rutile above anatase, and hcp Co above bcc.", "r²SCAN puts Cu's and Ag's filled d levels too high, so such a compound's gap is typically 0.6 to 1.1 eV too narrow, and can close."], "caution": "Some of these results are doubtful; see the notes after them.", "values": {"spontaneous_polarisation_μC_per_cm2": null, "switching_barrier_upper_bound_meV_per_atom": null, "polar_well_depth_upper_bound_meV_per_atom": null, "ideal_switching_field_upper_bound_MV_per_cm": null}, "structure": {"cell": {"a": 11.389, "c": 8.957}, "sites": [["Ag", "18b", 0.0306, 0.4071, 0], ["As", "6a", 0, 0, 0.1219], ["Se", "18b", 0.2132, 0.4517, 0.6569]], "relaxed_in": "r²SCAN", "starting_structure": "a measured one from the Crystallography Open Database"}, "ground_state": {"method": "r²SCAN", "program": "dft", "energy_above_hull_meV_per_atom": 18, "magnetic_order": "none"}, "notes_on_the_results": {"notes": ["This run failed a check, so its figures are only in these notes, as calculated, and aren't given as values. The non-polar structure that was found is so distant that, without a firm path to it, it says little of the polar well.", "No polarisation or barrier is given. The reference is a non-polar structure halfway to the reversed crystal, but it has no gap, or one under 0.15 eV, in r²SCAN (whose gaps are usually too narrow). Each atom is taken straight to a nearby place of its kind in the reversed copy, so routes on which a group turns far, and most on which layers slide, aren't tried.", "Relaxed with its symmetry held, the reference has space group C2/c, and came out 62.4 meV per atom above the crystal.", "With its own axes and origin, it has a = 6.875 Å, b = 14.005 Å, c = 6.933 Å and beta = 102.07°, with Ag at 4e (0, 0.6189, 0.25), Ag at 8f (0.2135, 0.0793, 0.8443), As at 4e (0, 0.2032, 0.25), Se at 4c (0.25, 0.25, 0) and Se at 8f (0.2269, 0.0955, 0.4604).", "Another reference, in space group C2/c, lies 209 meV per atom above the crystal. It gives no polarisation, since it has no gap, or one under 0.15 eV, in r²SCAN (whose gaps are usually too narrow).", "The search found only far references, which take a large shear, or a shift of over 1.2 Å for some atom or 0.56 Å as a root mean square. A real crystal may well not switch by so long a route.", "The remaining notes are on the crystal's structure and ground state.", "The crystal lies 18 meV per atom above another structure of this formula, in space group Pnma."]}, "run_times": {"this_property": ["The learned potential PET-OMat, screening of polarisation-switching paths (14 atoms, 6 paths): 31 s on 4 vCPUs (AMD EPYC).", "r²SCAN relaxation, 4 runs (14 atoms): from 19 s (135 k-points, 4 steps) to 34 s (135 k-points, 5 steps) on 16 vCPUs (AMD EPYC), summing to 1.7 min.", "r²SCAN single point, 2 runs (14 atoms): 24 s (280 k-points) and 24 s (288 k-points) on 16 vCPUs (AMD EPYC).", "Together these used 43 vCPU-minutes."]}}